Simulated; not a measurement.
{"formula": "BaNpO2(PO4)·H2O", "space_group": "P2_1/c", "property": "electric field gradients and quadrupole couplings", "method": {"name": "r²SCAN+U (U = 1 eV on Np)", "program": "dft", "known_error": "In our tests on 74 crystals, none a known magnet or with a U, 83 quadrupole couplings lay typically 10% from the measured ones, but small ones can be far off, and in four salts with nearly degenerate d orbitals Fe's Mössbauer splittings were mostly 1.6 to 3 times too large."}, "notes": ["The gradients are for atoms at rest. Vzz is the tensor's principal value of largest size. A coupling is the size of eQVzz/h, for the isotope's tabulated quadrupole moment Q (Stone, IAEA, INDC(NDS)-0833, 2021). A site's number counts its element's sites in the structure's order.", "Spin–orbit coupling is left out, which can move the gradients at and beside Np. In our tests it moved some heavy elements' by next to nothing, and Bi's in Bi₂Se₃ by over half.", "The gradients are those of the magnetic state, whose order, uneven filling of the orbitals or slight distortion can give a site a gradient or an asymmetry that the structure's symmetry forbids. Where it makes a site's atoms differ, the largest is given. An NQR line leaves out the hyperfine field of that order, which would split it.", "Our tests had no ²H. Where water or a CH₃, NH₃ or NH₄ group turns, a measured coupling is an average, and can be far smaller.", "The remaining notes are on the crystal's structure and ground state.", "The ground state's moments on neptunium are the spins alone, without the orbital moments that spin–orbit coupling brings. The real moments on neptunium, and their order, may be quite different, or they may vanish.", "With spin–orbit coupling a gap in r²SCAN+U is usually too narrow, so it needn't be nearer the real one than the gap without.", "r²SCAN+U can choose the wrong magnetic order, or give one to a crystal that really has none."], "caution": "Some of these results are doubtful; see the notes after them.", "values": {"sites": {"Ba": {"Vzz_1e21_V_per_m2": 8.1, "asymmetry": 0.4, "isotope": "137Ba", "quadrupole_coupling_size_MHz": 46.2, "highest_NQR_line_MHz": 23.7}, "Np": {"Vzz_1e21_V_per_m2": null}, "H1": {"Vzz_1e21_V_per_m2": 4.23, "asymmetry": 0.1, "isotope": "2H", "quadrupole_coupling_size_MHz": 0.293, "highest_NQR_line_MHz": 0.227}, "H2": {"Vzz_1e21_V_per_m2": 3.57, "asymmetry": 0.15, "isotope": "2H", "quadrupole_coupling_size_MHz": 0.247, "highest_NQR_line_MHz": 0.194}, "P": {"Vzz_1e21_V_per_m2": 3.08, "asymmetry": 0.82}, "O1": {"Vzz_1e21_V_per_m2": -15.3, "asymmetry": 0.77, "Vzz_axis": "at 88° to the line to its nearest atom, an H", "isotope": "17O", "quadrupole_coupling_size_MHz": 9.47, "highest_NQR_line_MHz": 2.6}, "O2": {"Vzz_1e21_V_per_m2": 2.62, "asymmetry": 0.23, "Vzz_axis": "towards a neighbouring Np", "isotope": "17O", "quadrupole_coupling_size_MHz": 1.62, "highest_NQR_line_MHz": 0.482}, "O3": {"Vzz_1e21_V_per_m2": 8.38, "asymmetry": 0.06, "Vzz_axis": "towards a neighbouring P", "isotope": "17O", "quadrupole_coupling_size_MHz": 5.19, "highest_NQR_line_MHz": 1.55}, "O4": {"Vzz_1e21_V_per_m2": 2.39, "asymmetry": 0.14, "Vzz_axis": "towards a neighbouring Np", "isotope": "17O", "quadrupole_coupling_size_MHz": 1.48, "highest_NQR_line_MHz": 0.443}, "O5": {"Vzz_1e21_V_per_m2": 8.78, "asymmetry": 0.54, "Vzz_axis": "towards a neighbouring P", "isotope": "17O", "quadrupole_coupling_size_MHz": 5.44, "highest_NQR_line_MHz": 1.55}, "O6": {"Vzz_1e21_V_per_m2": 8.46, "asymmetry": 0.18, "Vzz_axis": "towards a neighbouring P", "isotope": "17O", "quadrupole_coupling_size_MHz": 5.24, "highest_NQR_line_MHz": 1.56}, "O7": {"Vzz_1e21_V_per_m2": 7.97, "asymmetry": 0.26, "Vzz_axis": "towards a neighbouring P", "isotope": "17O", "quadrupole_coupling_size_MHz": 4.93, "highest_NQR_line_MHz": 1.46}}}, "structure": {"cell": {"a": 6.845, "b": 7.091, "c": 13.231, "beta": 102.58}, "sites": [["Ba", "4e", 0.0716, 0.057, 0.3537], ["Np", "4e", 0.4725, 0.2299, 0.1786], ["H", "4e", 0.1079, 0.07, 0.9784], ["H", "4e", 0.1525, 0.5385, 0.3852], ["P", "4e", 0.4169, 0.7146, 0.0771], ["O", "4e", 0.0723, 0.0646, 0.9037], ["O", "4e", 0.2019, 0.2335, 0.6731], ["O", "4e", 0.2052, 0.6523, 0.0291], ["O", "4e", 0.2495, 0.7035, 0.305], ["O", "4e", 0.4265, 0.6066, 0.6455], ["O", "4e", 0.4486, 0.2372, 0.5005], ["O", "4e", 0.478, 0.0634, 0.3408]], "relaxed_in": "r²SCAN+U (U = 1 eV on Np)", "starting_structure": "a calculated one from the Materials Project"}, "ground_state": {"method": "r²SCAN+U", "program": "dft", "energy_above_hull_meV_per_atom": 0, "magnetic_order": "ferrimagnetic", "kind_of_order_is_decided_in_this_method": false}, "notes_on_the_results": {"notes": ["In 10²¹ V/m², Vzz comes out as +46.5 (asymmetry 0.54) at Np. That isn't given as a value, since the f shell may be partly filled, and this calculation can't be relied on for which of its orbitals are filled.", "By Löwdin's projections, O1's p orbital along the axis of Vzz holds 1.93 electrons, and the two across it 1.55 each on average; O5's p orbital along the axis of Vzz holds 1.53 electrons, and the two across it 1.76 each on average; O6's p orbital along the axis of Vzz holds 1.54 electrons, and the two across it 1.76 each on average. These counts move charge from anions to cations, so they compare only between sites with like neighbours, and to about 0.03 electron. In our tests such counts followed large changes of a gradient, but not always those of about 10%.", "Where the asymmetry is near 1, Vzz's sign and axis say little.", "The remaining notes are on the crystal's structure and ground state.", "The magnetic order is undecided, since the lowest states are too close to rank with confidence.", "The gap depends on the order: in r²SCAN+U and on the same k-points, another state, with opposed spins and no net moment, has a gap that is 0.09 eV wider.", "The electrons with a U may settle in several states, and this is the lowest that a search found in this cell.", "The ground state's band edges weren't searched for again with spin–orbit coupling, so its gap with that may be too wide."]}, "run_times": {"this_property": ["r²SCAN+U single point with electric field gradients (48 atoms, 72 k-points, spin-polarised): 5.3 min on 16 vCPUs (AMD EPYC).", "r²SCAN+U single point (48 atoms, 72 k-points, spin-polarised): 5.4 min on 16 vCPUs (AMD EPYC).", "Together these used 2.8 vCPU-hours."]}}